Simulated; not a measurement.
{"material": "amorphous Nb₀.₇Ta₀.₃O₂.₁₄N₀.₂₄ on 4H-SiC", "family": "amorphous insulators on GaN and silicon carbide", "design": {"channel": "4H-SiC", "host": "Nb", "guest": "Ta", "share": 0.3, "nitrogen": 0.1}, "what": "one periodic stack of amorphous Nb₀.₇Ta₀.₃O₂.₁₄N₀.₂₄ and 4H-SiC(0001), with two interfaces", "formula": "Nb19Ta8C120H24N7O69Si120", "method": "Quenched from the melt with the learned potential PET-MAD, and partly relaxed in r²SCAN with the channel's inner planes held. The barriers use this stack's line-up, HSE06 edges for the channel, and dielectric-dependent PBE0 edges for the vibrating glass. The channel is two mirrored halves, whose backs are capped with hydrogen and face each other across a gap.", "check_against_measurements": {"summary": "Barriers for holes were compared with 18 photoemission values from three groups, mostly of simple oxides on GaN. A change of insulator within one group's values was 0.63 eV off, against 1.03 eV for predicting no change, but among the metal oxides alone it was hardly better than predicting no change. Barriers for electrons failed the same check (1.6 eV off, no better than no change), and oxynitrides, the interface's own dipole and the other properties are unchecked.", "properties": {"barrier for holes": {"bar": "missed, with an error in a change of 0.63 eV, where 0.5 was allowed and predicting no change gives 1.03", "least_change_taken_as_resolved": "0.65 eV"}}, "failed": {"barrier for electrons": "an error in a change of 1.63 eV, against a bar of 0.50 and 1.60 for predicting no change"}}, "known_limit": "Against 12 measured cases on GaN and SiC, ten of this method's conduction edges were within about 0.8 eV, as often high as low. MgO's was about 3 eV too low, and that of an oxide of Al and Ti 1.5 eV too high. So a change in the barrier for electrons between insulators was no better than predicting none.", "caveats": ["By our own rule, a cell is partly crystallised if its cations' strongest Bragg peak is over half a perfect crystal's. Glassy ones have 0.15 to 0.4 of it, and some lie between.", "The hybrid's gaps of these glasses can miss those of real films by about 2 eV either way. Silica's is 9.9 eV against a measured 8.9 (Afanas'ev and Stesmans, 2000), and MgO's barriers on GaN are 2.3 eV for holes and 0.1 for electrons, against a measured 1.2 and 2.8 (Supardan and colleagues, 2019)."], "quench_ps": 13.8, "partly_crystallised": false, "strongest_bragg_peak_of_the_cations": 0.271, "barriers_ev": {"electrons": -0.643, "holes": 1.956}, "r2scan_gap_at_one_k_point_ev": 1.685, "largest_force_left_ev_angstrom": 0.114, "structure_from_learned_potential": {"lattice_angstrom": [[9.228, 5.328, 0.0], [-9.228, 5.328, 0.0], [0.0, 0.0, 44.869]], "sites_fractional": [["Si", 0.9982, 0.5009, 0.6098], ["Si", 0.1694, 0.8385, 0.6089], ["Si", 0.0005, 0.0012, 0.6123], ["Si", 0.1698, 0.3424, 0.6117], ["Si", 0.3314, 0.6741, 0.6114], ["Si", 0.3361, 0.1702, 0.612], ["Si", 0.4995, 0.5074, 0.6114], ["Si", 0.6718, 0.8418, 0.6127], ["Si", 0.5069, 0.0065, 0.6098], ["Si", 0.6664, 0.3339, 0.6115], ["Si", 0.8342, 0.6678, 0.6119], ["Si", 0.8376, 0.1725, 0.6103], ["C", 0.1657, 0.6696, 0.5963], ["C", 0.3378, 0.0058, 0.5965], ["C", 0.1688, 0.1709, 0.5991], ["C", 0.3343, 0.5073, 0.5969], ["C", 0.5022, 0.8367, 0.5977], ["C", 0.5004, 0.3383, 0.598], ["C", 0.6683, 0.6719, 0.5983], ["C", 0.8367, 0.0043, 0.5968], ["C", 0.671, 0.172, 0.596], ["C", 0.8311, 0.5007, 0.597], ["C", 0.0006, 0.8364, 0.5965], ["C", 0.0033, 0.337, 0.596], ["Si", 0.1664, 0.6668, 0.5545], ["Si", 0.3342, 0.0014, 0.5546], ["Si", 0.1668, 0.1672, 0.5556], ["Si", 0.3333, 0.5014, 0.5549], ["Si", 0.5006, 0.8335, 0.5551], ["Si", 0.4999, 0.3342, 0.5553], ["Si", 0.667, 0.6678, 0.5555], ["Si", 0.834, 0.0004, 0.555], ["Si", 0.6677, 0.1678, 0.5545], ["Si", 0.8325, 0.4999, 0.5549], ["Si", 0.9996, 0.8338, 0.5548], ["Si", 0.0006, 0.3336, 0.5545], ["C", 0.1667, 0.5, 0.5407], ["C", 0.3333, 0.8333, 0.5407], ["C", 0.1667, 1.0, 0.5407], ["C", 0.3333, 0.3333, 0.5407], ["C", 0.5, 0.6667, 0.5407], ["C", 0.5, 0.1667, 0.5407], ["C", 0.6667, 0.5, 0.5407], ["C", 0.8333, 0.8333, 0.5407], ["C", 0.6667, 1.0, 0.5407], ["C", 0.8333, 0.3333, 0.5407], ["C", 0.0, 0.6667, 0.5407], ["C", 0.0, 0.1667, 0.5407], ["Si", 0.1667, 0.5, 0.4985], ["Si", 0.3333, 0.8333, 0.4985], ["Si", 0.1667, 1.0, 0.4985], ["Si", 0.3333, 0.3333, 0.4985], ["Si", 0.5, 0.6667, 0.4985], ["Si", 0.5, 0.1667, 0.4985], ["Si", 0.6667, 0.5, 0.4985], ["Si", 0.8333, 0.8333, 0.4985], ["Si", 0.6667, 1.0, 0.4985], ["Si", 0.8333, 0.3333, 0.4985], ["Si", 0.0, 0.6667, 0.4985], ["Si", 0.0, 0.1667, 0.4985], ["C", 0.1667, 0.6667, 0.4845], ["C", 0.3333, 0.0, 0.4845], ["C", 0.1667, 0.1667, 0.4845], ["C", 0.3333, 0.5, 0.4845], ["C", 0.5, 0.8333, 0.4845], ["C", 0.5, 0.3333, 0.4845], ["C", 0.6667, 0.6667, 0.4845], ["C", 0.8333, 0.0, 0.4845], ["C", 0.6667, 0.1667, 0.4845], ["C", 0.8333, 0.5, 0.4845], ["C", 0.0, 0.8333, 0.4845], ["C", 0.0, 0.3333, 0.4845], ["Si", 0.1667, 0.6667, 0.4424], ["Si", 0.3333, 0.0, 0.4424], ["Si", 0.1667, 0.1667, 0.4424], ["Si", 0.3333, 0.5, 0.4424], ["Si", 0.5, 0.8333, 0.4424], ["Si", 0.5, 0.3333, 0.4424], ["Si", 0.6667, 0.6667, 0.4424], ["Si", 0.8333, 0.0, 0.4424], ["Si", 0.6667, 0.1667, 0.4424], ["Si", 0.8333, 0.5, 0.4424], ["Si", 0.0, 0.8333, 0.4424], ["Si", 0.0, 0.3333, 0.4424], ["C", 1.0, 0.5, 0.4285], ["C", 0.1667, 0.8333, 0.4285], ["C", 0.0, 0.0, 0.4285], ["C", 0.1667, 0.3333, 0.4285], ["C", 0.3333, 0.6667, 0.4285], ["C", 0.3333, 0.1667, 0.4285], ["C", 0.5, 0.5, 0.4285], ["C", 0.6667, 0.8333, 0.4285], ["C", 0.5, 1.0, 0.4285], ["C", 0.6667, 0.3333, 0.4285], ["C", 0.8333, 0.6667, 0.4285], ["C", 0.8333, 0.1667, 0.4285], ["Si", 1.0, 0.5, 0.3863], ["Si", 0.1667, 0.8333, 0.3863], ["Si", 0.0, 0.0, 0.3863], ["Si", 0.1667, 0.3333, 0.3863], ["Si", 0.3333, 0.6667, 0.3863], ["Si", 0.3333, 0.1667, 0.3863], ["Si", 0.5, 0.5, 0.3863], ["Si", 0.6667, 0.8333, 0.3863], ["Si", 0.5, 1.0, 0.3863], ["Si", 0.6667, 0.3333, 0.3863], ["Si", 0.8333, 0.6667, 0.3863], ["Si", 0.8333, 0.1667, 0.3863], ["C", 0.1667, 0.6667, 0.3722], ["C", 0.3333, 0.0, 0.3722], ["C", 0.1667, 0.1667, 0.3722], ["C", 0.3333, 0.5, 0.3722], ["C", 0.5, 0.8333, 0.3722], ["C", 0.5, 0.3333, 0.3722], ["C", 0.6667, 0.6667, 0.3722], ["C", 0.8333, 0.0, 0.3722], ["C", 0.6667, 0.1667, 0.3722], ["C", 0.8333, 0.5, 0.3722], ["C", 0.0, 0.8333, 0.3722], ["C", 0.0, 0.3333, 0.3722], ["H", 0.1667, 0.6667, 0.3484], ["H", 0.3333, 0.0, 0.3484], ["H", 0.1667, 0.1667, 0.3484], ["H", 0.3333, 0.5, 0.3484], ["H", 0.5, 0.8333, 0.3484], ["H", 0.5, 0.3333, 0.3484], ["H", 0.6667, 0.6667, 0.3484], ["H", 0.8333, 0.0, 0.3484], ["H", 0.6667, 0.1667, 0.3484], ["H", 0.8333, 0.5, 0.3484], ["H", 0.0, 0.8333, 0.3484], ["H", 0.0, 0.3333, 0.3484], ["Si", 0.0027, 0.505, 0.9994], ["Si", 0.1657, 0.8377, 0.9991], ["Si", 0.0033, 0.0047, 0.9986], ["Si", 0.1683, 0.3404, 0.999], ["Si", 0.3372, 0.6701, 0.9997], ["Si", 0.3321, 0.1693, 0.0006], ["Si", 0.5034, 0.5014, 0.9991], ["Si", 0.6673, 0.8336, 0.0011], ["Si", 0.4984, 0.0005, 0.0019], ["Si", 0.6656, 0.3333, 0.9991], ["Si", 0.8344, 0.6681, 0.9997], ["Si", 0.8329, 0.1684, 0.9999], ["C", 0.1694, 0.6709, 0.0133], ["C", 0.3319, 0.0017, 0.0143], ["C", 0.1664, 0.1719, 0.0137], ["C", 0.3368, 0.5033, 0.0136], ["C", 0.5005, 0.8347, 0.0147], ["C", 0.5007, 0.3346, 0.0137], ["C", 0.6681, 0.667, 0.0143], ["C", 0.8356, 0.0028, 0.0131], ["C", 0.6669, 0.1683, 0.0144], ["C", 0.8338, 0.5004, 0.0134], ["C", 0.9996, 0.8364, 0.0138], ["C", 0.9997, 0.3363, 0.0132], ["Si", 0.1671, 0.6675, 0.0557], ["Si", 0.3326, 0.0, 0.0562], ["Si", 0.1664, 0.1677, 0.0558], ["Si", 0.3341, 0.5004, 0.0557], ["Si", 0.4997, 0.8331, 0.0564], ["Si", 0.5002, 0.3337, 0.0559], ["Si", 0.6669, 0.6664, 0.0561], ["Si", 0.8342, 0.0006, 0.0557], ["Si", 0.667, 0.1674, 0.0562], ["Si", 0.8334, 0.4998, 0.0557], ["Si", 0.9999, 0.834, 0.0557], ["Si", 0.9998, 0.3339, 0.0557], ["C", 0.1667, 0.5, 0.07], ["C", 0.3333, 0.8333, 0.07], ["C", 0.1667, 1.0, 0.07], ["C", 0.3333, 0.3333, 0.07], ["C", 0.5, 0.6667, 0.07], ["C", 0.5, 0.1667, 0.07], ["C", 0.6667, 0.5, 0.07], ["C", 0.8333, 0.8333, 0.07], ["C", 0.6667, 1.0, 0.07], ["C", 0.8333, 0.3333, 0.07], ["C", 0.0, 0.6667, 0.07], ["C", 0.0, 0.1667, 0.07], ["Si", 0.1667, 0.5, 0.1122], ["Si", 0.3333, 0.8333, 0.1122], ["Si", 0.1667, 1.0, 0.1122], ["Si", 0.3333, 0.3333, 0.1122], ["Si", 0.5, 0.6667, 0.1122], ["Si", 0.5, 0.1667, 0.1122], ["Si", 0.6667, 0.5, 0.1122], ["Si", 0.8333, 0.8333, 0.1122], ["Si", 0.6667, 1.0, 0.1122], ["Si", 0.8333, 0.3333, 0.1122], ["Si", 0.0, 0.6667, 0.1122], ["Si", 0.0, 0.1667, 0.1122], ["C", 0.1667, 0.6667, 0.1263], ["C", 0.3333, 0.0, 0.1263], ["C", 0.1667, 0.1667, 0.1263], ["C", 0.3333, 0.5, 0.1263], ["C", 0.5, 0.8333, 0.1263], ["C", 0.5, 0.3333, 0.1263], ["C", 0.6667, 0.6667, 0.1263], ["C", 0.8333, 0.0, 0.1263], ["C", 0.6667, 0.1667, 0.1263], ["C", 0.8333, 0.5, 0.1263], ["C", 0.0, 0.8333, 0.1263], ["C", 0.0, 0.3333, 0.1263], ["Si", 0.1667, 0.6667, 0.1684], ["Si", 0.3333, 0.0, 0.1684], ["Si", 0.1667, 0.1667, 0.1684], ["Si", 0.3333, 0.5, 0.1684], ["Si", 0.5, 0.8333, 0.1684], ["Si", 0.5, 0.3333, 0.1684], ["Si", 0.6667, 0.6667, 0.1684], ["Si", 0.8333, 0.0, 0.1684], ["Si", 0.6667, 0.1667, 0.1684], ["Si", 0.8333, 0.5, 0.1684], ["Si", 0.0, 0.8333, 0.1684], ["Si", 0.0, 0.3333, 0.1684], ["C", 1.0, 0.5, 0.1823], ["C", 0.1667, 0.8333, 0.1823], ["C", 0.0, 0.0, 0.1823], ["C", 0.1667, 0.3333, 0.1823], ["C", 0.3333, 0.6667, 0.1823], ["C", 0.3333, 0.1667, 0.1823], ["C", 0.5, 0.5, 0.1823], ["C", 0.6667, 0.8333, 0.1823], ["C", 0.5, 1.0, 0.1823], ["C", 0.6667, 0.3333, 0.1823], ["C", 0.8333, 0.6667, 0.1823], ["C", 0.8333, 0.1667, 0.1823], ["Si", 1.0, 0.5, 0.2245], ["Si", 0.1667, 0.8333, 0.2245], ["Si", 0.0, 0.0, 0.2245], ["Si", 0.1667, 0.3333, 0.2245], ["Si", 0.3333, 0.6667, 0.2245], ["Si", 0.3333, 0.1667, 0.2245], ["Si", 0.5, 0.5, 0.2245], ["Si", 0.6667, 0.8333, 0.2245], ["Si", 0.5, 1.0, 0.2245], ["Si", 0.6667, 0.3333, 0.2245], ["Si", 0.8333, 0.6667, 0.2245], ["Si", 0.8333, 0.1667, 0.2245], ["C", 0.1667, 0.6667, 0.2385], ["C", 0.3333, 0.0, 0.2385], ["C", 0.1667, 0.1667, 0.2385], ["C", 0.3333, 0.5, 0.2385], ["C", 0.5, 0.8333, 0.2385], ["C", 0.5, 0.3333, 0.2385], ["C", 0.6667, 0.6667, 0.2385], ["C", 0.8333, 0.0, 0.2385], ["C", 0.6667, 0.1667, 0.2385], ["C", 0.8333, 0.5, 0.2385], ["C", 0.0, 0.8333, 0.2385], ["C", 0.0, 0.3333, 0.2385], ["H", 0.1667, 0.6667, 0.2624], ["H", 0.3333, 0.0, 0.2624], ["H", 0.1667, 0.1667, 0.2624], ["H", 0.3333, 0.5, 0.2624], ["H", 0.5, 0.8333, 0.2624], ["H", 0.5, 0.3333, 0.2624], ["H", 0.6667, 0.6667, 0.2624], ["H", 0.8333, 0.0, 0.2624], ["H", 0.6667, 0.1667, 0.2624], ["H", 0.8333, 0.5, 0.2624], ["H", 0.0, 0.8333, 0.2624], ["H", 0.0, 0.3333, 0.2624], ["O", 0.9877, 0.4846, 0.6455], ["O", 0.0225, 0.994, 0.8237], ["N", 0.1239, 0.6323, 0.9094], ["Ta", 0.9988, 0.6764, 0.9342], ["Ta", 0.0041, 0.8076, 0.6692], ["Nb", 0.8568, 0.0291, 0.6715], ["O", 0.0502, 0.7945, 0.7766], ["O", 0.8212, 0.5385, 0.9139], ["O", 0.361, 0.0563, 0.9168], ["O", 0.6905, 0.5344, 0.7484], ["O", 0.56, 0.8883, 0.9148], ["O", 0.8519, 0.3766, 0.7042], ["O", 0.4764, 0.2329, 0.8472], ["O", 0.9685, 0.217, 0.8362], ["O", 0.3321, 0.3868, 0.7057], ["O", 0.5518, 0.022, 0.86], ["Ta", 0.495, 0.1535, 0.6719], ["Nb", 0.1784, 0.5077, 0.9324], ["O", 0.0213, 0.5271, 0.9626], ["O", 0.3458, 0.6702, 0.9627], ["O", 0.9139, 0.944, 0.7686], ["Nb", 0.2478, 0.3316, 0.7451], ["O", 0.8381, 0.6565, 0.9634], ["Nb", 0.9617, 0.8008, 0.8134], ["O", 0.0628, 0.8396, 0.9069], ["Nb", 0.7297, 0.3911, 0.7366], ["O", 0.3827, 0.9578, 0.6926], ["O", 0.1642, 0.5139, 0.6911], ["Nb", 0.9765, 0.3597, 0.678], ["O", 0.8491, 0.1353, 0.7697], ["Ta", 0.2803, 0.7547, 0.69], ["O", 0.1738, 0.4583, 0.7482], ["O", 0.6075, 0.4294, 0.8054], ["O", 0.7432, 0.2526, 0.8292], ["Nb", 0.5909, 0.5808, 0.7837], ["O", 0.2717, 0.6816, 0.8547], ["O", 0.7428, 0.9757, 0.819], ["O", 0.6244, 0.7508, 0.763], ["O", 0.6338, 0.6489, 0.914], ["Ta", 0.1301, 0.592, 0.7653], ["O", 0.5208, 0.0241, 0.6459], ["O", 0.2892, 0.9576, 0.8648], ["Nb", 0.2704, 0.539, 0.8312], ["O", 0.5009, 0.0023, 0.9654], ["O", 0.4813, 0.5158, 0.6479], ["Nb", 0.1584, 0.7673, 0.8726], ["Nb", 0.3727, 0.9238, 0.7663], ["O", 0.6564, 0.823, 0.9654], ["O", 0.0873, 0.7127, 0.6934], ["Nb", 0.6334, 0.4787, 0.9286], ["O", 0.1797, 0.367, 0.6481], ["O", 0.6914, 0.8714, 0.6487], ["O", 0.2219, 0.3826, 0.8563], ["O", 0.321, 0.6826, 0.6481], ["Nb", 0.3444, 0.5152, 0.6759], ["O", 0.6449, 0.3073, 0.6479], ["O", 0.9605, 0.8558, 0.7099], ["O", 0.3519, 0.1676, 0.6496], ["O", 0.2604, 0.7389, 0.7358], ["O", 0.0238, 0.0156, 0.9622], ["O", 0.0534, 0.3413, 0.9073], ["O", 0.1409, 0.1294, 0.9013], ["N", 0.9952, 0.9874, 0.6516], ["Ta", 0.7252, 0.9499, 0.7513], ["Nb", 0.9677, 0.1204, 0.8007], ["O", 0.1405, 0.1325, 0.7343], ["O", 0.9401, 0.5151, 0.7551], ["O", 0.3484, 0.5666, 0.913], ["Nb", 0.471, 0.1282, 0.8819], ["O", 0.4195, 0.412, 0.7643], ["O", 0.4444, 0.5842, 0.811], ["O", 0.1453, 0.2474, 0.7857], ["Nb", 0.583, 0.2494, 0.8117], ["Nb", 0.6528, 0.1541, 0.9432], ["O", 0.6601, 0.1921, 0.9026], ["O", 0.556, 0.9666, 0.7521], ["O", 0.9831, 0.2013, 0.6964], ["O", 0.2641, 0.9889, 0.7454], ["O", 0.8173, 0.1662, 0.9629], ["O", 0.1742, 0.8473, 0.6453], ["O", 0.1679, 0.3671, 0.9632], ["O", 0.7622, 0.6998, 0.8081], ["O", 0.5203, 0.3349, 0.9033], ["Ta", 0.7444, 0.0886, 0.8493], ["O", 0.5698, 0.2627, 0.7079], ["N", 0.8465, 0.6694, 0.6497], ["Ta", 0.5272, 0.728, 0.9327], ["O", 0.4337, 0.0655, 0.7966], ["O", 0.2838, 0.7619, 0.7906], ["Nb", 0.1787, 0.0159, 0.9374], ["O", 0.5154, 0.5019, 0.9628], ["O", 0.3153, 0.1578, 0.9645], ["Nb", 0.0615, 0.9368, 0.7443], ["O", 0.4251, 0.6897, 0.6976], ["O", 0.122, 0.4987, 0.8039], ["O", 0.8564, 0.0793, 0.8819], ["N", 0.6567, 0.3203, 0.9601], ["O", 0.6652, 0.2708, 0.7681], ["N", 0.1498, 0.8454, 0.9609], ["Nb", 0.0616, 0.2183, 0.8802], ["N", 0.8524, 0.1797, 0.6487], ["O", 0.7541, 0.9538, 0.7115], ["N", 0.013, 0.7158, 0.8439]]}, "structure_after_r2scan": {"lattice_angstrom": [[9.228, 5.328, 0.0], [-9.228, 5.328, 0.0], [0.0, 0.0, 44.869]], "sites_fractional": [["Si", 0.9964, 0.496, 0.61], ["Si", 0.1672, 0.835, 0.6084], ["Si", 0.9989, 0.9964, 0.6121], ["Si", 0.168, 0.3376, 0.6114], ["Si", 0.33, 0.6699, 0.6117], ["Si", 0.3345, 0.1657, 0.6116], ["Si", 0.498, 0.5027, 0.6112], ["Si", 0.6695, 0.8375, 0.6122], ["Si", 0.5044, 0.0019, 0.6091], ["Si", 0.6643, 0.3295, 0.6113], ["Si", 0.8329, 0.6634, 0.6114], ["Si", 0.8359, 0.1677, 0.6102], ["C", 0.1641, 0.6658, 0.5967], ["C", 0.3361, 0.002, 0.5962], ["C", 0.1672, 0.1669, 0.5991], ["C", 0.333, 0.5037, 0.597], ["C", 0.5001, 0.8326, 0.5975], ["C", 0.499, 0.3346, 0.5979], ["C", 0.6667, 0.668, 0.5982], ["C", 0.8352, 0.0004, 0.5967], ["C", 0.6695, 0.1682, 0.596], ["C", 0.8297, 0.4964, 0.597], ["C", 0.9988, 0.8327, 0.5961], ["C", 0.0017, 0.3332, 0.596], ["Si", 0.1661, 0.666, 0.5546], ["Si", 0.3339, 0.0008, 0.5544], ["Si", 0.1665, 0.1664, 0.5555], ["Si", 0.3331, 0.5009, 0.5549], ["Si", 0.5, 0.8327, 0.555], ["Si", 0.4998, 0.3335, 0.5552], ["Si", 0.6667, 0.6671, 0.5554], ["Si", 0.8338, 0.9998, 0.5548], ["Si", 0.6677, 0.1673, 0.5544], ["Si", 0.8322, 0.4989, 0.5549], ["Si", 0.9991, 0.8332, 0.5545], ["Si", 0.0003, 0.333, 0.5545], ["C", 0.1667, 0.5, 0.5407], ["C", 0.3333, 0.8333, 0.5407], ["C", 0.1667, 1.0, 0.5407], ["C", 0.3333, 0.3333, 0.5407], ["C", 0.5, 0.6667, 0.5407], ["C", 0.5, 0.1667, 0.5407], ["C", 0.6667, 0.5, 0.5407], ["C", 0.8333, 0.8333, 0.5407], ["C", 0.6667, 1.0, 0.5407], ["C", 0.8333, 0.3333, 0.5407], ["C", 0.0, 0.6667, 0.5407], ["C", 0.0, 0.1667, 0.5407], ["Si", 0.1667, 0.5, 0.4985], ["Si", 0.3333, 0.8333, 0.4985], ["Si", 0.1667, 1.0, 0.4985], ["Si", 0.3333, 0.3333, 0.4985], ["Si", 0.5, 0.6667, 0.4985], ["Si", 0.5, 0.1667, 0.4985], ["Si", 0.6667, 0.5, 0.4985], ["Si", 0.8333, 0.8333, 0.4985], ["Si", 0.6667, 1.0, 0.4985], ["Si", 0.8333, 0.3333, 0.4985], ["Si", 0.0, 0.6667, 0.4985], ["Si", 0.0, 0.1667, 0.4985], ["C", 0.1667, 0.6667, 0.4845], ["C", 0.3333, 0.0, 0.4845], ["C", 0.1667, 0.1667, 0.4845], ["C", 0.3333, 0.5, 0.4845], ["C", 0.5, 0.8333, 0.4845], ["C", 0.5, 0.3333, 0.4845], ["C", 0.6667, 0.6667, 0.4845], ["C", 0.8333, 0.0, 0.4845], ["C", 0.6667, 0.1667, 0.4845], ["C", 0.8333, 0.5, 0.4845], ["C", 0.0, 0.8333, 0.4845], ["C", 0.0, 0.3333, 0.4845], ["Si", 0.1667, 0.6667, 0.4424], ["Si", 0.3333, 0.0, 0.4424], ["Si", 0.1667, 0.1667, 0.4424], ["Si", 0.3333, 0.5, 0.4424], ["Si", 0.5, 0.8333, 0.4424], ["Si", 0.5, 0.3333, 0.4424], ["Si", 0.6667, 0.6667, 0.4424], ["Si", 0.8333, 0.0, 0.4424], ["Si", 0.6667, 0.1667, 0.4424], ["Si", 0.8333, 0.5, 0.4424], ["Si", 0.0, 0.8333, 0.4424], ["Si", 0.0, 0.3333, 0.4424], ["C", 1.0, 0.5, 0.4285], ["C", 0.1667, 0.8333, 0.4285], ["C", 0.0, 0.0, 0.4285], ["C", 0.1667, 0.3333, 0.4285], ["C", 0.3333, 0.6667, 0.4285], ["C", 0.3333, 0.1667, 0.4285], ["C", 0.5, 0.5, 0.4285], ["C", 0.6667, 0.8333, 0.4285], ["C", 0.5, 1.0, 0.4285], ["C", 0.6667, 0.3333, 0.4285], ["C", 0.8333, 0.6667, 0.4285], ["C", 0.8333, 0.1667, 0.4285], ["Si", 1.0, 0.5, 0.3863], ["Si", 0.1667, 0.8333, 0.3863], ["Si", 0.0, 0.0, 0.3863], ["Si", 0.1667, 0.3333, 0.3863], ["Si", 0.3333, 0.6667, 0.3863], ["Si", 0.3333, 0.1667, 0.3863], ["Si", 0.5, 0.5, 0.3863], ["Si", 0.6667, 0.8333, 0.3863], ["Si", 0.5, 1.0, 0.3863], ["Si", 0.6667, 0.3333, 0.3863], ["Si", 0.8333, 0.6667, 0.3863], ["Si", 0.8333, 0.1667, 0.3863], ["C", 0.1667, 0.6667, 0.3722], ["C", 0.3333, 0.0, 0.3722], ["C", 0.1667, 0.1667, 0.3722], ["C", 0.3333, 0.5, 0.3722], ["C", 0.5, 0.8333, 0.3722], ["C", 0.5, 0.3333, 0.3722], ["C", 0.6667, 0.6667, 0.3722], ["C", 0.8333, 0.0, 0.3722], ["C", 0.6667, 0.1667, 0.3722], ["C", 0.8333, 0.5, 0.3722], ["C", 0.0, 0.8333, 0.3722], ["C", 0.0, 0.3333, 0.3722], ["H", 0.1667, 0.6667, 0.3484], ["H", 0.3333, 0.0, 0.3484], ["H", 0.1667, 0.1667, 0.3484], ["H", 0.3333, 0.5, 0.3484], ["H", 0.5, 0.8333, 0.3484], ["H", 0.5, 0.3333, 0.3484], ["H", 0.6667, 0.6667, 0.3484], ["H", 0.8333, 0.0, 0.3484], ["H", 0.6667, 0.1667, 0.3484], ["H", 0.8333, 0.5, 0.3484], ["H", 0.0, 0.8333, 0.3484], ["H", 0.0, 0.3333, 0.3484], ["Si", 0.0013, 0.501, 0.0001], ["Si", 0.164, 0.8331, 0.9997], ["Si", 0.0012, 0.0003, 0.9991], ["Si", 0.1662, 0.3352, 0.9998], ["Si", 0.3346, 0.6653, 0.9996], ["Si", 0.3304, 0.165, 0.0006], ["Si", 0.5017, 0.4981, 0.999], ["Si", 0.665, 0.83, 0.0002], ["Si", 0.4978, 0.9971, 0.0017], ["Si", 0.6648, 0.3318, 0.9998], ["Si", 0.833, 0.6649, 0.9998], ["Si", 0.8328, 0.166, 0.0003], ["C", 0.1682, 0.6673, 0.0134], ["C", 0.3315, 0.9986, 0.0141], ["C", 0.1652, 0.1679, 0.0138], ["C", 0.3352, 0.4996, 0.0135], ["C", 0.499, 0.8313, 0.0142], ["C", 0.4985, 0.3314, 0.0136], ["C", 0.6669, 0.6648, 0.0139], ["C", 0.8334, 0.9991, 0.0128], ["C", 0.666, 0.1657, 0.0144], ["C", 0.8332, 0.4983, 0.0137], ["C", 0.9981, 0.8329, 0.0139], ["C", 0.9988, 0.3333, 0.0137], ["Si", 0.1671, 0.667, 0.0558], ["Si", 0.3326, 0.9994, 0.0562], ["Si", 0.1662, 0.167, 0.0559], ["Si", 0.334, 0.4999, 0.0557], ["Si", 0.4994, 0.8324, 0.0562], ["Si", 0.4996, 0.3331, 0.0559], ["Si", 0.6667, 0.6661, 0.0559], ["Si", 0.8336, 0.9997, 0.0557], ["Si", 0.6667, 0.1668, 0.0563], ["Si", 0.8332, 0.4994, 0.0559], ["Si", 0.9994, 0.8333, 0.0559], ["Si", 0.9995, 0.3333, 0.056], ["C", 0.1667, 0.5, 0.07], ["C", 0.3333, 0.8333, 0.07], ["C", 0.1667, 1.0, 0.07], ["C", 0.3333, 0.3333, 0.07], ["C", 0.5, 0.6667, 0.07], ["C", 0.5, 0.1667, 0.07], ["C", 0.6667, 0.5, 0.07], ["C", 0.8333, 0.8333, 0.07], ["C", 0.6667, 1.0, 0.07], ["C", 0.8333, 0.3333, 0.07], ["C", 0.0, 0.6667, 0.07], ["C", 0.0, 0.1667, 0.07], ["Si", 0.1667, 0.5, 0.1122], ["Si", 0.3333, 0.8333, 0.1122], ["Si", 0.1667, 1.0, 0.1122], ["Si", 0.3333, 0.3333, 0.1122], ["Si", 0.5, 0.6667, 0.1122], ["Si", 0.5, 0.1667, 0.1122], ["Si", 0.6667, 0.5, 0.1122], ["Si", 0.8333, 0.8333, 0.1122], ["Si", 0.6667, 1.0, 0.1122], ["Si", 0.8333, 0.3333, 0.1122], ["Si", 0.0, 0.6667, 0.1122], ["Si", 0.0, 0.1667, 0.1122], ["C", 0.1667, 0.6667, 0.1263], ["C", 0.3333, 0.0, 0.1263], ["C", 0.1667, 0.1667, 0.1263], ["C", 0.3333, 0.5, 0.1263], ["C", 0.5, 0.8333, 0.1263], ["C", 0.5, 0.3333, 0.1263], ["C", 0.6667, 0.6667, 0.1263], ["C", 0.8333, 0.0, 0.1263], ["C", 0.6667, 0.1667, 0.1263], ["C", 0.8333, 0.5, 0.1263], ["C", 0.0, 0.8333, 0.1263], ["C", 0.0, 0.3333, 0.1263], ["Si", 0.1667, 0.6667, 0.1684], ["Si", 0.3333, 0.0, 0.1684], ["Si", 0.1667, 0.1667, 0.1684], ["Si", 0.3333, 0.5, 0.1684], ["Si", 0.5, 0.8333, 0.1684], ["Si", 0.5, 0.3333, 0.1684], ["Si", 0.6667, 0.6667, 0.1684], ["Si", 0.8333, 0.0, 0.1684], ["Si", 0.6667, 0.1667, 0.1684], ["Si", 0.8333, 0.5, 0.1684], ["Si", 0.0, 0.8333, 0.1684], ["Si", 0.0, 0.3333, 0.1684], ["C", 1.0, 0.5, 0.1823], ["C", 0.1667, 0.8333, 0.1823], ["C", 0.0, 0.0, 0.1823], ["C", 0.1667, 0.3333, 0.1823], ["C", 0.3333, 0.6667, 0.1823], ["C", 0.3333, 0.1667, 0.1823], ["C", 0.5, 0.5, 0.1823], ["C", 0.6667, 0.8333, 0.1823], ["C", 0.5, 1.0, 0.1823], ["C", 0.6667, 0.3333, 0.1823], ["C", 0.8333, 0.6667, 0.1823], ["C", 0.8333, 0.1667, 0.1823], ["Si", 1.0, 0.5, 0.2245], ["Si", 0.1667, 0.8333, 0.2245], ["Si", 0.0, 0.0, 0.2245], ["Si", 0.1667, 0.3333, 0.2245], ["Si", 0.3333, 0.6667, 0.2245], ["Si", 0.3333, 0.1667, 0.2245], ["Si", 0.5, 0.5, 0.2245], ["Si", 0.6667, 0.8333, 0.2245], ["Si", 0.5, 1.0, 0.2245], ["Si", 0.6667, 0.3333, 0.2245], ["Si", 0.8333, 0.6667, 0.2245], ["Si", 0.8333, 0.1667, 0.2245], ["C", 0.1667, 0.6667, 0.2385], ["C", 0.3333, 0.0, 0.2385], ["C", 0.1667, 0.1667, 0.2385], ["C", 0.3333, 0.5, 0.2385], ["C", 0.5, 0.8333, 0.2385], ["C", 0.5, 0.3333, 0.2385], ["C", 0.6667, 0.6667, 0.2385], ["C", 0.8333, 0.0, 0.2385], ["C", 0.6667, 0.1667, 0.2385], ["C", 0.8333, 0.5, 0.2385], ["C", 0.0, 0.8333, 0.2385], ["C", 0.0, 0.3333, 0.2385], ["H", 0.1667, 0.6667, 0.2624], ["H", 0.3333, 0.0, 0.2624], ["H", 0.1667, 0.1667, 0.2624], ["H", 0.3333, 0.5, 0.2624], ["H", 0.5, 0.8333, 0.2624], ["H", 0.5, 0.3333, 0.2624], ["H", 0.6667, 0.6667, 0.2624], ["H", 0.8333, 0.0, 0.2624], ["H", 0.6667, 0.1667, 0.2624], ["H", 0.8333, 0.5, 0.2624], ["H", 0.0, 0.8333, 0.2624], ["H", 0.0, 0.3333, 0.2624], ["O", 0.9837, 0.4746, 0.6459], ["O", 0.0088, 0.9607, 0.8234], ["N", 0.1221, 0.6186, 0.9103], ["Ta", 0.995, 0.6641, 0.935], ["Ta", 0.002, 0.797, 0.669], ["Nb", 0.8532, 0.0186, 0.6714], ["O", 0.0405, 0.7655, 0.7778], ["O", 0.8192, 0.5229, 0.9144], ["O", 0.3554, 0.0413, 0.9171], ["O", 0.6775, 0.5034, 0.7495], ["O", 0.5329, 0.8484, 0.9112], ["O", 0.8473, 0.36, 0.7043], ["O", 0.469, 0.2075, 0.8479], ["O", 0.9594, 0.1879, 0.8372], ["O", 0.3195, 0.3581, 0.7047], ["O", 0.5417, 0.9978, 0.86], ["Ta", 0.4912, 0.143, 0.6709], ["Nb", 0.1723, 0.4897, 0.9333], ["O", 0.0175, 0.5171, 0.9629], ["O", 0.3388, 0.658, 0.9625], ["O", 0.9006, 0.9113, 0.7681], ["Nb", 0.2321, 0.2988, 0.7435], ["O", 0.8364, 0.651, 0.9634], ["Nb", 0.9489, 0.767, 0.8141], ["O", 0.0572, 0.823, 0.9074], ["Nb", 0.7201, 0.3635, 0.737], ["O", 0.3813, 0.94, 0.6921], ["O", 0.1622, 0.4989, 0.6912], ["Nb", 0.9736, 0.3477, 0.6778], ["O", 0.8304, 0.0979, 0.7714], ["Ta", 0.2802, 0.7378, 0.6907], ["O", 0.1513, 0.4193, 0.7468], ["O", 0.5858, 0.3901, 0.8042], ["O", 0.737, 0.225, 0.8296], ["Nb", 0.5784, 0.5493, 0.7842], ["O", 0.2597, 0.6534, 0.8544], ["O", 0.7324, 0.9442, 0.8212], ["O", 0.6144, 0.7184, 0.7621], ["O", 0.6301, 0.6338, 0.9132], ["Ta", 0.1194, 0.5584, 0.7654], ["O", 0.5174, 0.0162, 0.6454], ["O", 0.2836, 0.9342, 0.8659], ["Nb", 0.2612, 0.5116, 0.8313], ["O", 0.5046, 0.0001, 0.9649], ["O", 0.4793, 0.505, 0.6479], ["Nb", 0.1541, 0.7446, 0.8733], ["Nb", 0.3608, 0.8897, 0.7672], ["O", 0.6508, 0.818, 0.9643], ["O", 0.0892, 0.6997, 0.6921], ["Nb", 0.6315, 0.4673, 0.9288], ["O", 0.1753, 0.3581, 0.6479], ["O", 0.6881, 0.865, 0.6483], ["O", 0.2115, 0.3561, 0.8564], ["O", 0.3194, 0.6741, 0.6487], ["Nb", 0.3411, 0.4966, 0.6761], ["O", 0.6396, 0.2999, 0.6479], ["O", 0.9475, 0.824, 0.7105], ["O", 0.348, 0.1585, 0.6493], ["O", 0.2508, 0.708, 0.7362], ["O", 0.0205, 0.0066, 0.9625], ["O", 0.0437, 0.3242, 0.9076], ["O", 0.1343, 0.1106, 0.902], ["N", 0.9902, 0.9772, 0.6516], ["Ta", 0.7144, 0.9176, 0.7509], ["Nb", 0.9552, 0.0884, 0.8017], ["O", 0.1314, 0.0979, 0.7333], ["O", 0.9297, 0.4877, 0.7563], ["O", 0.3393, 0.5367, 0.9141], ["Nb", 0.4657, 0.1065, 0.8831], ["O", 0.4012, 0.386, 0.7634], ["O", 0.4346, 0.5555, 0.8112], ["O", 0.1287, 0.2089, 0.7844], ["Nb", 0.5727, 0.2159, 0.8125], ["Nb", 0.6566, 0.1574, 0.9445], ["O", 0.6573, 0.1689, 0.9031], ["O", 0.5425, 0.9308, 0.7522], ["O", 0.9823, 0.1894, 0.6964], ["O", 0.2522, 0.9541, 0.746], ["O", 0.8205, 0.1667, 0.9632], ["O", 0.1699, 0.8471, 0.6447], ["O", 0.1619, 0.3529, 0.9638], ["O", 0.7481, 0.6622, 0.8082], ["O", 0.5198, 0.3188, 0.9043], ["Ta", 0.7343, 0.0602, 0.8508], ["O", 0.5638, 0.2417, 0.7084], ["N", 0.8459, 0.6622, 0.6493], ["Ta", 0.5185, 0.7059, 0.9328], ["O", 0.4249, 0.0337, 0.7971], ["O", 0.2721, 0.7267, 0.7911], ["Nb", 0.1717, 0.0037, 0.9383], ["O", 0.5128, 0.4974, 0.9625], ["O", 0.3118, 0.1481, 0.9642], ["Nb", 0.0494, 0.9039, 0.7447], ["O", 0.4245, 0.6675, 0.6982], ["O", 0.1129, 0.4626, 0.8035], ["O", 0.849, 0.0563, 0.8836], ["N", 0.6563, 0.3208, 0.9609], ["O", 0.6584, 0.2423, 0.7684], ["N", 0.1465, 0.8354, 0.9613], ["Nb", 0.0519, 0.1976, 0.8814], ["N", 0.8491, 0.1706, 0.6488], ["O", 0.7513, 0.9364, 0.7112], ["N", 0.0049, 0.6889, 0.8449]]}, "definitions": "The barrier for holes is the channel's valence edge less the insulator's, and that for electrons is the insulator's conduction edge less the channel's. By our own rule, the glass's valence edge passes over one filled level for every 20 anions, which in oxides usually puts it 0.2 to 0.7 eV under the highest, and with nitrogen can put it further. Its conduction edge passes over up to as many empty levels that are spread over fewer than ten atoms.", "run_times": ["r²SCAN and HSE06 on the channel's crystal (8 atoms): 8 s on 16 vCPUs (Intel Xeon).", "melt, quench and vibrations of the glass with PET-MAD, 6 runs (101 atoms): 1,889 to 2,760 s each on 4 vCPUs (AMD EPYC).", "r²SCAN relaxation of the glass in the DFT code, 6 runs (101 atoms): 226 to 754 s each on 16 vCPUs (Intel Xeon).", "levels of the glass in the DFT code, once with HSE06 and twice with dielectric-dependent PBE0, 6 runs (101 atoms): 436 to 620 s each on 16 vCPUs (Intel Xeon).", "melt and quench of the insulator on the channel with PET-MAD, 10 runs (271 atoms): 538 to 1,910 s each on 16 vCPUs (AMD EPYC, Intel Xeon).", "r²SCAN relaxation of the stack in the DFT code, 10 runs (367 atoms): 286 to 766 s each on 16 vCPUs (Intel Xeon)."]}